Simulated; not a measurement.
{"material": "amorphous SiO₂/largely crystalline HfO₂ with an oxide layer of 75% Al and 25% Sc", "family": "dipole layers between amorphous silica and largely crystalline hafnia", "design": {"dopant": "Sc", "codopant": "Al", "share": 75}, "added_cations_1e14_per_cm2": {"Al": 5.44, "Sc": 1.81}, "method": "Learned potentials made this structure. NEP89 quenched the two films, and PET-MAD relaxed them, and then, with every mass set to 25 u, melted the middle of the stack at 5000 K, held it at 3200 K for 4.5 ps, cooled it to 1400 K in 9 ps and then to 100 K, and relaxed it. r²SCAN at 500 eV (PAW, Γ point, dipole correction) then relaxed it for up to 12 steps, towards 0.12 eV/Å. Atoms tagged 0 stayed where the potentials put them, and those tagged 2 moved as one body. The undoped stacks' and crystalline oxides' values were calculated beforehand in the DFT code, with the same PAW files. A threshold shift is the vacuum step of a blank, which is the same stack with a layer of HfO₂, less this stack's.", "check_against_measurements": "This method missed its check: for six elements, differences between mean shifts were 0.32 V off, where 0.25 was allowed and predicting no change gives 0.44. That supports a large change's direction, and not its size. The other quantities are unchecked. Measured with Al alone, in other stacks: +40 mV for each 10¹⁴/cm² (Suarez-Segovia et al., IEEE Electron Device Letters), and +0.12 V for 0.56 nm of its oxide (Zheng et al., IEEE Transactions on Electron Devices, 2022). Measured with Sc alone, in other stacks: −0.05 V for a whole film of its oxide, with fixed charge taken out (Adachi et al., ECS Transactions 11(4), 157, 2007).", "limits": "There is no silicon channel, gate metal or fixed charge, and the layer was put at the interface by hand. The potentials have no explicit long-range electrostatics. PET-MAD's energies favour large dipoles more than r²SCAN's do, so it probably exaggerates differences between layers. The slab's free faces can set its gap. The melt's height is fixed by an assumed volume for each oxide, which the added thickness mostly repeats.", "note": "This is one small glass. Its step scatters from glass to glass by 0.6 to 1.2 V, depending on the layer, so only the mean of many is a prediction. A state's shares are as the DFT code divides it among the atoms, and another division would give other shares.", "zero_of_the_shifts": "The blank only adds HfO₂ to HfO₂, which should shift nothing, yet its vacuum step lies 0.26 ± 0.05 V from that of the stack with no layer, for an unknown cause. So the zero of these shifts is unsure by about that much, and those from the blank were mostly more negative than the measured ones.", "threshold_shift_of_all_cells_V": {"mean": 0.098, "standard_error": 0.076, "cells": 128, "mean_from_the_stack_with_no_layer": 0.363}, "r2SCAN": {"vacuum_step_hafnia_less_silica_eV": -1.208, "slab_gap_eV": 3.86, "highest_filled_state_shares": {"O": 0.96, "Si": 0.0, "Hf": 0.03, "Sc": 0.0, "Al": 0.0}, "lowest_empty_state_shares": {"O": 0.18, "Si": 0.01, "Hf": 0.01, "Sc": 0.79, "Al": 0.01}, "threshold_shift_V": 0.038, "largest_force_left_eV_per_angstrom": 0.061, "dopants": {"Al": {"effective_coordination_number": 4.39, "oxygen_bond_angstrom": 1.805, "share_of_its_oxygens_on_Si": 0.38, "share_of_its_oxygens_on_Hf": 0.57}, "Sc": {"effective_coordination_number": 5.04, "oxygen_bond_angstrom": 2.149, "share_of_its_oxygens_on_Si": 0.82, "share_of_its_oxygens_on_Hf": 0.27}}, "Si_O_Si_bridges": 41, "oxygens_on_one_Si": 14, "O_O_bonds": 0}, "structure_from_the_learned_potentials": {"cell_angstrom": [10.5, 10.5, 28.0], "elements": "O O O O O Si Si O O O O O O O Si O O Si O O O Si Si Si Si O O Si O O O Si O Si O O O O O O O Si O O O Si O Si O O Si Si O O Si O Si O O Si Si O O O Si O Si O O Si O Si Hf Hf Hf Hf Hf O O O O Hf O O Hf O Hf Hf Hf O O O O Hf O Hf O O O O O O O O O O O O O O O Hf Hf O Hf O Hf O O O Hf O Hf O O O O Hf O Hf O Hf Hf Hf O O O O O O O O O Hf O O O O Sc Al O Al O O Sc O O Al O Al Al O O Al", "tags": "11101111001111100001111010001011000001101101100001000001001011000110000121212121212221212211122211122221221121121221221211112211111121221221221111111111111111111111", "positions_angstrom": [[2.735, 8.532, 12.81], [2.326, 7.635, 10.227], [2.381, 4.678, 9.735], [6.349, 4.383, 5.507], [6.929, 9.145, 8.758], [3.196, 7.516, 11.608], [2.465, 4.577, 11.356], [5.764, 1.927, 15.052], [3.03, 7.819, 5.859], [0.044, 4.913, 8.237], [10.45, 0.457, 9.537], [6.2, 3.111, 12.522], [8.021, 0.434, 10.372], [6.713, 5.856, 11.893], [4.742, 0.673, 15.36], [4.617, 9.996, 6.027], [5.6, 1.878, 5.513], [1.66, 4.864, 8.294], [2.139, 3.711, 7.261], [3.824, 3.653, 11.819], [7.208, 8.417, 11.245], [5.182, 2.725, 11.361], [2.48, 8.845, 9.164], [7.954, 4.515, 5.771], [6.297, 7.078, 10.946], [3.749, 8.804, 8.208], [10.024, 2.492, 7.193], [2.183, 3.877, 5.64], [5.803, 2.927, 9.904], [4.959, 3.397, 7.586], [2.107, 1.141, 11.944], [0.37, 9.652, 15.613], [3.728, 3.622, 5.21], [8.817, 10.15, 5.907], [9.662, 0.844, 5.175], [1.021, 2.878, 5.045], [1.15, 9.013, 8.206], [4.65, 1.191, 11.532], [6.456, 6.703, 9.333], [2.187, 6.271, 7.698], [1.104, 3.987, 11.862], [3.193, 0.965, 10.759], [5.723, 0.973, 7.986], [9.31, 8.657, 9.711], [2.848, 10.038, 10.16], [6.803, 7.678, 8.058], [1.872, 5.429, 5.232], [10.202, 9.527, 8.69], [5.679, 7.827, 6.889], [4.766, 7.55, 11.252], [5.149, 3.364, 5.958], [10.038, 2.383, 5.565], [9.385, 9.998, 7.408], [8.171, 4.303, 7.386], [5.798, 0.552, 6.404], [3.506, 1.882, 9.392], [9.48, 3.697, 8.134], [8.848, 3.365, 5.025], [3.504, 1.217, 14.416], [4.233, 8.568, 6.694], [7.845, 9.347, 10.083], [9.135, 2.871, 9.498], [7.244, 10.468, 6.024], [8.555, 5.945, 5.254], [9.135, 7.288, 5.974], [9.683, 1.866, 11.794], [4.962, 2.235, 8.689], [8.223, 7.359, 7.333], [0.26, 7.228, 6.151], [1.817, 6.752, 6.187], [8.934, 8.699, 5.172], [9.354, 1.423, 10.295], [1.03, 1.344, 22.539], [6.731, 4.665, 19.268], [3.625, 3.095, 21.454], [2.028, 7.422, 18.379], [8.873, 6.594, 21.431], [3.631, 2.9, 19.332], [2.508, 4.843, 21.158], [5.861, 3.153, 18.361], [7.753, 4.845, 21.146], [2.238, 3.367, 18.057], [4.996, 3.099, 22.928], [7.438, 10.089, 22.964], [6.29, 1.343, 22.55], [8.832, 6.275, 19.168], [3.626, 6.596, 21.451], [6.869, 3.057, 16.395], [8.871, 10.094, 21.43], [2.182, 3.092, 22.975], [1.403, 5.483, 18.621], [9.276, 10.18, 19.36], [6.278, 4.578, 14.519], [6.29, 4.844, 22.548], [10.24, 3.094, 22.906], [1.034, 4.842, 22.541], [8.677, 3.02, 15.723], [7.051, 8.657, 17.442], [0.724, 2.966, 19.2], [5.035, 1.351, 20.969], [5.035, 8.345, 20.967], [7.439, 6.595, 22.962], [2.181, 6.595, 22.968], [9.834, 1.201, 17.378], [7.754, 8.344, 21.143], [10.282, 1.348, 20.949], [4.361, 0.755, 16.955], [6.49, 10.189, 19.226], [10.283, 8.348, 20.951], [9.495, 5.865, 16.7], [8.922, 4.398, 13.24], [6.292, 8.342, 22.546], [2.008, 7.328, 14.548], [7.438, 3.096, 22.964], [1.034, 8.346, 22.538], [5.275, 9.722, 14.984], [3.623, 10.098, 21.45], [4.994, 10.098, 22.922], [6.323, 6.629, 18.916], [2.18, 10.095, 22.972], [5.296, 1.229, 18.829], [8.506, 3.502, 19.286], [8.228, 10.275, 17.728], [6.995, 1.267, 17.291], [10.241, 6.596, 22.905], [4.994, 6.596, 22.927], [3.699, 6.983, 19.303], [5.362, 8.444, 18.914], [2.016, 9.736, 15.966], [7.802, 6.803, 17.369], [4.061, 7.007, 14.778], [10.043, 4.694, 18.564], [8.871, 3.095, 21.431], [0.468, 0.839, 18.977], [2.507, 1.347, 21.156], [10.282, 4.843, 20.953], [1.492, 9.461, 18.551], [2.509, 8.348, 21.158], [5.033, 4.849, 20.968], [3.893, 10.197, 19.256], [10.238, 10.1, 22.904], [7.754, 1.344, 21.153], [0.581, 8.776, 14.243], [10.032, 4.754, 15.07], [1.881, 7.105, 16.497], [6.159, 6.885, 16.012], [0.472, 3.692, 16.727], [0.853, 5.847, 14.197], [4.468, 3.141, 14.082], [7.178, 4.563, 12.95], [0.35, 3.031, 14.322], [5.099, 5.644, 15.318], [9.622, 9.186, 16.531], [2.031, 1.387, 17.69], [1.949, 0.072, 13.568], [4.049, 4.246, 15.669], [4.101, 8.608, 17.276], [2.891, 10.216, 17.548], [2.817, 5.997, 12.114], [4.985, 8.212, 15.766], [10.268, 3.231, 12.655], [7.156, 4.88, 17.267], [0.227, 0.64, 14.93], [10.288, 2.127, 15.854]]}, "structure_after_r2SCAN": {"cell_angstrom": [10.5, 10.5, 28.0], "elements": "O O O O O Si Si O O O O O O O Si O O Si O O O Si Si Si Si O O Si O O O Si O Si O O O O O O O Si O O O Si O Si O O Si Si O O Si O Si O O Si Si O O O Si O Si O O Si O Si Hf Hf Hf Hf Hf O O O O Hf O O Hf O Hf Hf Hf O O O O Hf O Hf O O O O O O O O O O O O O O O Hf Hf O Hf O Hf O O O Hf O Hf O O O O Hf O Hf O Hf Hf Hf O O O O O O O O O Hf O O O O Sc Al O Al O O Sc O O Al O Al Al O O Al", "tags": "11101111001111100001111010001011000001101101100001000001001011000110000121212121212221212211122211122221221121121221221211112211111121221221221111111111111111111111", "positions_angstrom": [[2.837, 8.514, 12.74], [2.34, 7.608, 10.19], [2.432, 4.681, 9.706], [6.349, 4.383, 5.507], [6.916, 9.137, 8.764], [3.241, 7.484, 11.541], [2.469, 4.558, 11.324], [5.89, 1.892, 14.948], [3.03, 7.819, 5.859], [0.044, 4.913, 8.237], [10.448, 0.46, 9.518], [6.191, 3.087, 12.501], [8.009, 0.417, 10.348], [6.759, 5.811, 11.87], [4.882, 0.624, 15.217], [4.617, 9.996, 6.027], [5.6, 1.878, 5.513], [1.66, 4.864, 8.294], [2.139, 3.711, 7.261], [3.819, 3.638, 11.809], [7.222, 8.384, 11.239], [5.167, 2.704, 11.346], [2.476, 8.837, 9.153], [7.954, 4.515, 5.771], [6.341, 7.03, 10.922], [3.749, 8.804, 8.208], [10.024, 2.492, 7.193], [2.183, 3.877, 5.64], [5.791, 2.919, 9.896], [4.959, 3.397, 7.586], [2.106, 1.151, 11.918], [0.509, 9.576, 15.527], [3.728, 3.622, 5.21], [8.817, 10.15, 5.907], [9.662, 0.844, 5.175], [1.021, 2.878, 5.045], [1.15, 9.013, 8.206], [4.643, 1.169, 11.492], [6.503, 6.669, 9.312], [2.187, 6.271, 7.698], [1.081, 3.972, 11.746], [3.181, 0.957, 10.732], [5.723, 0.973, 7.986], [9.311, 8.653, 9.706], [2.826, 10.024, 10.16], [6.803, 7.678, 8.058], [1.872, 5.429, 5.232], [10.202, 9.527, 8.69], [5.679, 7.827, 6.889], [4.8, 7.47, 11.181], [5.149, 3.364, 5.958], [10.038, 2.383, 5.565], [9.385, 9.998, 7.408], [8.171, 4.303, 7.386], [5.798, 0.552, 6.404], [3.489, 1.867, 9.363], [9.48, 3.697, 8.134], [8.848, 3.365, 5.025], [3.618, 1.228, 14.341], [4.233, 8.568, 6.694], [7.844, 9.328, 10.081], [9.123, 2.866, 9.491], [7.244, 10.468, 6.024], [8.555, 5.945, 5.254], [9.135, 7.288, 5.974], [9.674, 1.812, 11.769], [4.952, 2.23, 8.68], [8.223, 7.359, 7.333], [0.26, 7.228, 6.151], [1.817, 6.752, 6.187], [8.934, 8.699, 5.172], [9.337, 1.407, 10.268], [1.301, 1.333, 22.381], [6.993, 4.665, 19.138], [3.896, 3.084, 21.296], [2.3, 7.444, 18.174], [9.144, 6.583, 21.273], [3.863, 2.882, 19.146], [2.779, 4.832, 21.0], [6.142, 3.111, 18.299], [8.024, 4.834, 20.988], [2.522, 3.377, 17.835], [5.266, 3.088, 22.77], [7.708, 10.078, 22.806], [6.56, 1.332, 22.392], [9.053, 6.238, 19.017], [3.896, 6.585, 21.293], [7.022, 3.021, 16.307], [9.142, 10.083, 21.272], [2.453, 3.081, 22.817], [1.682, 5.486, 18.407], [9.52, 10.184, 19.224], [6.29, 4.514, 14.497], [6.561, 4.833, 22.39], [10.511, 3.083, 22.748], [1.305, 4.831, 22.383], [8.808, 2.956, 15.618], [7.224, 8.648, 17.282], [0.993, 2.976, 19.02], [5.306, 1.34, 20.811], [5.306, 8.334, 20.809], [7.71, 6.584, 22.804], [2.451, 6.584, 22.81], [10.013, 1.172, 17.239], [8.025, 8.333, 20.985], [10.553, 1.337, 20.791], [4.562, 0.68, 16.819], [6.72, 10.156, 19.102], [10.554, 8.337, 20.793], [9.65, 5.837, 16.556], [8.948, 4.329, 13.184], [6.562, 8.331, 22.388], [2.088, 7.21, 14.355], [7.709, 3.084, 22.806], [1.305, 8.334, 22.38], [5.322, 9.653, 14.796], [3.894, 10.086, 21.292], [5.265, 10.086, 22.764], [6.573, 6.636, 18.814], [2.45, 10.084, 22.814], [5.521, 1.195, 18.684], [8.773, 3.487, 19.127], [8.416, 10.251, 17.631], [7.159, 1.214, 17.146], [10.512, 6.584, 22.747], [5.265, 6.585, 22.769], [3.952, 6.962, 19.146], [5.568, 8.415, 18.75], [2.163, 9.783, 15.808], [7.992, 6.8, 17.24], [4.141, 6.874, 14.69], [10.319, 4.677, 18.422], [9.142, 3.084, 21.273], [0.692, 0.872, 18.809], [2.778, 1.336, 20.998], [10.553, 4.832, 20.795], [1.708, 9.462, 18.396], [2.78, 8.337, 21.0], [5.304, 4.838, 20.81], [4.122, 10.17, 19.107], [10.509, 10.089, 22.746], [8.024, 1.333, 20.995], [0.698, 8.693, 14.165], [10.134, 4.683, 14.98], [1.953, 7.14, 16.303], [6.217, 6.861, 15.979], [0.64, 3.654, 16.577], [0.923, 5.739, 14.04], [4.532, 3.124, 14.09], [7.207, 4.511, 12.92], [0.457, 2.955, 14.197], [5.172, 5.576, 15.376], [9.789, 9.097, 16.471], [2.251, 1.39, 17.513], [2.028, 0.042, 13.539], [4.124, 4.162, 15.803], [4.177, 8.547, 17.14], [3.069, 10.214, 17.396], [2.817, 5.984, 12.088], [5.039, 8.151, 15.607], [10.301, 3.176, 12.579], [7.311, 4.876, 17.115], [0.291, 0.55, 14.812], [10.42, 2.068, 15.718]]}, "run_times": ["melt and quench of 2 cells with the learned potential PET-MAD, 64 runs (164 atoms): 2,439 to 7,395 s each on 4 vCPUs (AMD EPYC, Intel Xeon).", "r²SCAN relaxation, 128 runs (164 atoms): 96 to 941 s each on 16 vCPUs (AMD EPYC, Intel Xeon).", "HSE06 single point, 4 runs (164 atoms): 360 to 808 s each on 16 vCPUs (AMD EPYC, Intel Xeon)."]}